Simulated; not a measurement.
{"formula": "Sr2FeHfO6", "space_group": "P4/mmm", "property": "magnetic moments under pressure", "method": {"name": "r²SCAN+U (U = 2.5 eV on Fe), from cells of slightly less and more volume with the shape and atoms relaxed, at 0 K", "program": "dft", "known_error": "In our tests of r²SCAN on three strongly magnetic metals, the net moment's fall with pressure was within 12% of the measured one in two of them, but three times too small in YFe₂, and in 29 crystals whose d ln m/d ln V was 1 or more, another meta-GGA found no magnetic order in half, and typically differed by a factor of two in the rest."}, "notes": ["The values leave out spin–orbit coupling.", "The remaining notes are on the crystal's structure and ground state.", "r²SCAN+U can choose the wrong magnetic order, or give one to a crystal that really has none."], "caution": "The crystal's structure or ground state is in some doubt; see the notes after the results.", "structure": {"cell": {"a": 4.037, "c": 7.838}, "sites": [["Sr", "2g", 0, 0, 0.2326], ["Fe", "1c", 0.5, 0.5, 0], ["Hf", "1d", 0.5, 0.5, 0.5], ["O", "2e", 0, 0.5, 0.5], ["O", "2f", 0, 0.5, 0], ["O", "2h", 0.5, 0.5, 0.236]], "relaxed_in": "r²SCAN+U (U = 2.5 eV on Fe)", "starting_structure": "a calculated one from the Alexandria database"}, "values": {"log_moment_slope_with_log_volume": 0.28, "hydrostatic_bulk_modulus_GPa": 166}, "ground_state": {"method": "r²SCAN+U", "program": "dft", "energy_above_hull_meV_per_atom": 45, "magnetic_order": "ferromagnetic"}, "notes_on_the_results": {"notes": ["With 2% less and more volume (steps of 0.02 in ln V), and the shape and atoms relaxed, in the same magnetic order, the pressure changes by +3.47 and −3.17 GPa, which is a bulk modulus of 166 GPa. Each 1% of volume changes a by 0.33% and c by 0.34%.", "The integral of the spin density's size, which is 0.43 μB per atom, changes by −0.55% when squeezed and by +0.58% when stretched, so d ln m/d ln V is 0.28. The net moment doesn't change.", "The remaining notes are on the crystal's structure and ground state.", "The Fe ions lie on a symmetry axis and, by a rough count from the net moment, may have their d level partly filled, and no run started from a Jahn–Teller distortion that alternates from ion to ion. So r²SCAN+U could have missed a gap that needs such a distortion, or an order of the orbitals or charges.", "The crystal comes out as a metal with its U, which suits insulators: a U favours moments, and an order of charges or orbitals that would open a gap can be missed."]}, "run_times": {"this_property": ["r²SCAN+U relaxation in a fixed cell, 5 runs (10 atoms, 720 k-points, spin-polarised): from 10 s (3 steps) to 59 s (4 steps) on 16 vCPUs, summing to 2.4 min."]}}